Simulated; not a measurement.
{"formula": "Sc4AuZn3", "space_group": "P4/mmm", "property": "Bader charges", "method": {"name": "r²SCAN, with Bader's analysis of the density", "program": "our DFT code", "known_error": "In our tests on over 100 crystals, our DFT code's and VASP's mean charges of an element differed by 0.01 e in the median, and by about 0.3 e at most, in perchlorates, where our DFT code's match a calculation with all the electrons."}, "notes": ["Sites are numbered by element in the order of the structure's list, and are given only where an element's atoms differ by 0.05 e or more.", "A Bader charge is not an oxidation state: in a salt it's usually smaller, and in an alloy it also counts how the atoms share the space.", "Our own script averages the atoms' charges, and gives any maximum of the density on a bond between two like atoms of a non-metal or metalloid to those atoms.", "Electrons between the atoms, as in an electride, count as an atom's unless the density has a maximum there.", "The values leave out spin–orbit coupling."], "values": {"mean_charges_e": {"Sc": 1.5, "Au": -1.79, "Zn": -1.4}, "charges_of_unlike_sites_e": {"Sc1": 1.55, "Sc2": 1.44, "Zn1": -1.44, "Zn2": -1.38}, "mean_basin_volumes_Å3": {"Sc": 12.0, "Au": 28.4, "Zn": 24.4}}, "structure": {"cell": {"a": 3.355, "c": 13.274}, "sites": [["Sc", "2g", 0, 0, 0.1274], ["Sc", "2g", 0, 0, 0.3759], ["Au", "1c", 0.5, 0.5, 0], ["Zn", "1d", 0.5, 0.5, 0.5], ["Zn", "2h", 0.5, 0.5, 0.2544]], "relaxed_in": "r²SCAN", "starting_structure": "a calculated one from the Alexandria database"}, "ground_state": {"method": "r²SCAN", "program": "our DFT code", "energy_above_hull_meV_per_atom": 4, "magnetic_order": "none"}, "run_times": {"this_property": ["Our DFT code, r²SCAN single point with Bader charges (8 atoms, 576 k-points): 15 s on 4 vCPUs (AMD EPYC)."]}}